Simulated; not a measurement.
{"formula": "Ti6WZn5", "space_group": "Cmmm", "property": "magnetic moments under pressure", "method": {"name": "r²SCAN, from cells of slightly less and more volume with the shape and atoms relaxed, at 0 K", "program": "dft", "known_error": "In our tests of r²SCAN on three strongly magnetic metals, the net moment's fall with pressure was within 12% of the measured one in two of them, but three times too small in YFe₂, and in 29 crystals whose d ln m/d ln V was 1 or more, another meta-GGA found no magnetic order in half, and typically differed by a factor of two in the rest."}, "notes": ["The values leave out spin–orbit coupling."], "caution": "The crystal's structure or ground state is in some doubt; see the notes after the results.", "structure": {"cell": {"a": 4.454, "b": 13.332, "c": 6.23}, "sites": [["Ti", "4k", 0, 0, 0.2496], ["Ti", "8n", 0, 0.3346, 0.2465], ["W", "2b", 0.5, 0, 0], ["Zn", "2c", 0.5, 0, 0.5], ["Zn", "4i", 0, 0.1624, 0], ["Zn", "4j", 0, 0.1684, 0.5]], "relaxed_in": "r²SCAN", "starting_structure": "a calculated one from the Alexandria database"}, "values": {"log_moment_slope_with_log_volume": 11.9, "hydrostatic_bulk_modulus_GPa": 130}, "ground_state": {"method": "r²SCAN", "program": "dft", "energy_above_hull_meV_per_atom": 20, "magnetic_order": "antiferromagnetic", "kind_of_order_is_decided_in_this_method": false}, "notes_on_the_results": {"notes": ["With 2% less and more volume (steps of 0.02 in ln V), and the shape and atoms relaxed, in the same magnetic order, the pressure changes by +2.70 and −2.51 GPa, which is a bulk modulus of 130 GPa. Each 1% of volume changes a by 0.33%, b by 0.35% and c by 0.33%.", "The integral of the spin density's size, which is 0.13 μB per atom, changes by −29.38% when squeezed and by +18.13% when stretched, so d ln m/d ln V is 11.88.", "The remaining notes are on the crystal's structure and ground state.", "The magnetic order is undecided, since the lowest states are too close to rank with confidence. DFT often gives a metal weak moments that the real one lacks, so this one's may not be real."]}, "run_times": {"this_property": ["r²SCAN relaxation in a fixed cell, 8 runs (24 atoms, 252 k-points, spin-polarised): from 45 s (2 steps) to 79 s (3 steps) on 16 vCPUs (AMD EPYC), summing to 8.6 min."]}}